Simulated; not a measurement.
{"material": "amorphous TeO₂", "defect": "Hf in place of Te", "method": "These results are calculated by density functional theory, in the hybrid HSE06 unless a key names another functional. The film is modelled by 6 periodic cells, with no surface, which were chosen from 8 for a low energy and a wide gap. First the learned potential PET-MAD-S 1.6 quenched them from the melt at about 50 K/ps, with springs to keep hot anions from pairing. r²SCAN then aged each by keeping whichever of over 100 local disturbances lowered it, and r²SCAN+rVV10 relaxed it to zero stress. Plain r²SCAN then relaxed its atoms once more. Each site is a random Te atom of a cell. The film only relaxes about the defect, and isn't melted or annealed with it, so an impurity that was there during growth may be bonded otherwise. Our plane-wave PAW DFT code relaxed each charge at fixed volume and spin, first in r²SCAN (500 eV) from distorted starts and from the neighbouring charges' structures, and then in HSE06 (450 eV) from the best of those, at Γ. Spin–orbit coupling and zero-point motion are left out. Charged cells have Kumagai and Oba's correction, and vertical levels that of Gake et al., both in our own code, with the film's dielectric constants from perturbation theory in r²SCAN, at Γ in one to three of its cells.", "known_error": "In our tests, mostly on vacancies, H and main-group guests in oxides and nitrides, a site's thermodynamic level in HSE06 moved by 0.05 eV in VASP at the same structures (root mean square), by 0.2 in a cell four times as large, and by 0.2 with 60% more starts, which moved a mean of six sites by 0.1. Most hardly moved, and a few by 1 eV or more. Those starts moved HSE06's vertical levels by 0.4 eV, and formation energies in both HSE06 and r²SCAN by 0.2, apart from two sites in Si₃N₄. Where we compared them, HSE06's gaps of such cells lay from about 1.5 eV under measured ones (SiO₂ and AlN) to about 1 over (Nb₂O₅), so whether a level near an edge is in a real film's gap isn't settled.", "check_against_measurements": "In HSE06, eleven vertical levels in amorphous oxides were 0.9 eV from measured absorption, photoemission and detrapping energies (root mean square), which misses our bar of 0.6, though an absorption also has the attraction that these leave out. The error in a change was 1.2 eV, against 2.1 for predicting none. HSE06's thermodynamic levels in two silicate glasses failed against redox potentials in melts: under 80% of pairs were in order, and changes were worse than predicting none. A melt compensates each charge and these cells don't, and the errors follow the defect's charge, by about 1 eV for each unit.", "definitions": "A level is the Fermi level at which two relaxed charges are equal in energy, whatever barrier lies between them. A vertical level keeps the atoms of its first charge, and has no attraction between electron and hole. Each method's edges are its own highest filled and lowest empty levels of the same cell with nothing added. They can be tail states, and they and the film's own traps can lie on the miscoordinated atoms that a fast quench leaves. U is the level at which a charge gains an electron less that at which it loses one. It is given only at sites where every carrier is on or beside the defect, and the spin on the Hf changes in both steps with no bond between anions made or broken, so its mean needn't be the difference of the mean levels. A carrier counts as spread if under about half of it lies in a sphere of 15 atoms' volume. So small a cell can't hold a shallow, hydrogen-like state. A state with no unpaired electron is spin-restricted. Each method has its own state of each charge, which is the lowest that it found, except that one with a spread carrier has to be 0.7 eV lower to count, and one with a carrier trapped elsewhere 0.5 eV. Charges that weren't tried can be lower, as the film itself can trap further carriers. A bond is any contact within 0.45 Å of the covalent radii's sum that no third atom bridges at over 80°. Formation energies have the Fermi level at the method's own valence edge, and exchange atoms with hcp Hf and trigonal Te. They leave out what the glass itself gained, where undoing the defect shows a gain. If the Hf held all the change, its formal valence would be the charge plus 4. An atom's spin or share is that in its Voronoi cell.", "charges_tried": ["+1", "0", "−1"], "site": "5 of 6", "place_angstrom": [7.06, 7.59, 0.18], "bonds_of_the_Te_that_was_there_in_r2scan": "O at 1.86, O at 1.88, O at 1.91 Å", "the_host_cells_atoms_by_number_of_bonds_in_r2scan": {"O": {"1": 1, "2": 65, "3": 2}, "Te": {"3": 4, "4": 25, "5": 5}}, "structure_before_relaxing_made_from_the_r2scan_host": {"lattice_angstrom": [[12.574, 0.032, -0.291], [0.032, 11.665, -0.038], [-0.258, -0.028, 11.181]], "positions_angstrom": {"O1": [0.52, 10.68, 10.92], "O2": [9.91, 9.44, 11.04], "O3": [12.0, 6.35, 7.0], "O4": [8.89, 9.52, 8.34], "O5": [4.93, 3.18, 3.25], "O6": [6.46, -0.12, 7.55], "O7": [4.6, 9.56, 8.52], "O8": [0.68, 1.21, 1.85], "O9": [9.01, 0.64, 2.84], "O10": [11.09, 11.69, 1.12], "O11": [9.61, 11.72, 9.86], "O12": [6.36, 7.55, 6.19], "O13": [-0.22, 10.76, 5.29], "O14": [4.66, 12.08, 9.46], "O15": [1.42, 6.63, 9.07], "O16": [10.98, 7.54, 3.97], "O17": [11.36, 1.47, 5.53], "O18": [5.61, 6.87, 1.09], "O19": [7.03, 4.69, 2.58], "O20": [1.68, 0.6, 4.21], "O21": [7.21, 0.38, 4.92], "O22": [8.12, 9.42, 5.86], "O23": [4.59, 0.65, 3.87], "O24": [3.28, 0.11, 6.55], "O25": [2.53, 8.53, 4.22], "O26": [6.28, 4.88, 5.24], "O27": [0.02, 3.37, 7.54], "O28": [4.79, 9.3, 2.68], "O29": [5.61, 9.98, 0.07], "O30": [5.69, 5.47, 7.79], "O31": [7.09, 2.93, 7.93], "O32": [1.32, 0.84, 9.11], "O33": [3.72, 7.37, 7.41], "O34": [8.34, 7.42, 3.87], "O35": [7.58, 5.13, 9.59], "O36": [7.89, 8.66, 1.48], "O37": [6.65, 11.11, 2.4], "O38": [5.49, 1.29, 0.87], "O39": [0.52, 7.61, 2.52], "O40": [2.51, 8.98, 1.06], "O41": [3.1, 2.18, 10.62], "O42": [5.11, 4.01, 11.7], "O43": [0.84, 6.34, 4.96], "O44": [9.68, 4.63, 2.77], "O45": [0.65, 10.22, 2.67], "O46": [10.0, 9.7, 2.61], "O47": [5.34, 10.16, 5.55], "O48": [10.81, 9.16, 6.41], "O49": [1.93, 9.74, 8.71], "O50": [10.05, 4.81, 7.82], "O51": [2.04, 5.76, 11.63], "O52": [7.14, 1.06, 10.08], "O53": [2.51, 4.11, 2.59], "O54": [10.71, 2.78, 1.19], "O55": [10.77, 4.08, 5.16], "O56": [1.33, 8.16, 6.81], "O57": [4.98, 7.26, 4.18], "O58": [8.3, 6.22, 0.66], "O59": [10.3, 7.45, 8.75], "O60": [10.53, 5.27, -0.52], "O61": [3.19, 4.52, 9.29], "O62": [9.31, 2.81, 9.74], "O63": [8.18, 2.91, 4.42], "O64": [10.93, 11.56, 7.61], "O65": [2.87, 2.57, 7.71], "O66": [3.0, 2.61, 5.1], "O67": [12.52, 3.76, 3.04], "O68": [0.62, 3.38, 0.46], "Te69": [6.67, 8.85, 4.73], "Te70": [9.38, 10.82, 1.13], "Te71": [9.65, 7.74, 2.56], "Te72": [0.66, 9.06, 1.11], "Te73": [5.09, 2.16, 10.44], "Te74": [8.06, 4.77, 4.2], "Te75": [10.74, 3.15, 3.32], "Te76": [2.0, 1.42, 6.29], "Te77": [3.09, 9.16, 7.18], "Te78": [2.12, -0.57, 10.08], "Te79": [0.92, 4.69, 1.84], "Te80": [2.96, 6.22, 10.08], "Te81": [5.95, 10.69, 9.18], "Te82": [5.45, 0.39, 5.89], "Te83": [9.3, 8.22, 6.93], "Te84": [7.28, 1.23, 3.2], "Te85": [10.67, 11.23, 5.78], "Te86": [1.27, 6.26, 6.94], "Te87": [11.96, 1.75, 0.25], "Te88": [10.88, 2.98, 6.72], "Te89": [5.0, 6.13, 6.02], "Te90": [8.67, 4.44, 11.09], "Te91": [3.6, 7.85, 2.86], "Te92": [8.45, 1.45, 8.8], "Te93": [0.02, 11.86, 3.44], "Te94": [11.26, 5.83, 8.82], "Te95": [3.37, 2.03, 3.28], "Te96": [0.31, 8.09, 4.4], "Te97": [7.46, 4.74, 7.73], "Te98": [5.14, 4.82, 2.17], "Te99": [10.5, 10.14, 9.27], "Te100": [1.91, 2.93, 9.31], "Te101": [4.96, 10.93, 1.55], "Hf102": [7.06, 7.59, 0.18]}}, "gap_in_hse06_ev": 3.88, "gap_in_r2scan_ev": 3.06, "levels": [{"charges": "+1/0", "above_valence_edge_in_hse06_ev": 0.32, "below_conduction_edge_in_hse06_ev": 3.56, "above_valence_edge_in_r2scan_ev": -0.01, "notes_on_hse06": ["Here a carrier lies mainly on the film's atoms beyond the defect's first neighbours at charge +1, in a trap that the film has anyway or that the defect made."]}, {"charges": "0/−1", "above_valence_edge_in_hse06_ev": 2.78, "below_conduction_edge_in_hse06_ev": 1.09, "above_valence_edge_in_r2scan_ev": 2.24, "notes_on_hse06": ["Here a carrier lies mainly on the film's atoms beyond the defect's first neighbours at charge −1, in a trap that the film has anyway or that the defect made."]}], "states_in_hse06": [{"charge": "+1", "unpaired_electrons": 1, "carriers": "some trapped elsewhere in the film", "lowest_of_the_charges_tried_at_fermi_levels": "below 0.32 eV", "formation_energy_in_r2scan_ev": -6.47, "correction_included_in_hse06_ev": 0.2, "bonds_of_the_added_Hf": "O at 1.93, O at 1.98, O at 2.05, O at 2.07, O at 2.11 Å", "atoms_with_most_spin": [{"atom": "Te96", "spin": 0.27, "from_the_added_atom_angstrom": 6.8, "bonds": "O at 1.88, O at 1.90, O at 1.91, O at 2.18, O at 2.29 Å"}, {"atom": "O16", "spin": 0.2, "from_the_added_atom_angstrom": 5.7, "bonds": "Te at 1.90, Te at 2.08 Å"}, {"atom": "O25", "spin": 0.16, "from_the_added_atom_angstrom": 5.0, "bonds": "Te at 1.92, Te at 2.18 Å"}, {"atom": "O56", "spin": 0.11, "from_the_added_atom_angstrom": 7.6, "bonds": "Te at 1.95, Te at 2.10, Te at 2.29 Å"}], "other_minima": [{"uncorrected_energy_over_this_in_hse06_ev": 0.07, "unpaired_electrons": 1}], "unpaired_electrons_tried_in_either_method": [1], "starts": {"HSE06": 3, "r²SCAN": 17}, "largest_force_ev_per_angstrom": 0.046, "relaxed_positions_of_atoms_that_moved_over_0.15_angstrom": {"O2": [9.96, 9.47, 11.18], "O3": [11.91, 6.13, 6.85], "O4": [8.95, 9.4, 8.58], "O5": [4.6, 3.35, 3.22], "O6": [6.02, 0.22, 7.79], "O7": [4.18, 9.8, 8.66], "O8": [0.59, 1.26, 1.98], "O12": [6.25, 7.43, 6.08], "O13": [-0.18, 10.58, 5.38], "O14": [5.64, 11.29, 10.38], "O15": [1.25, 6.5, 8.84], "O16": [11.31, 7.92, 3.99], "O18": [5.29, 6.08, 1.04], "O19": [6.84, 4.12, 2.19], "O21": [7.28, 0.28, 5.08], "O22": [7.92, 9.45, 6.33], "O23": [4.11, 0.69, 3.08], "O25": [2.77, 8.4, 4.13], "O26": [6.22, 4.67, 5.15], "O28": [5.04, 8.6, 2.11], "O29": [6.23, 8.66, -0.72], "O30": [5.71, 5.34, 7.63], "O31": [7.41, 3.11, 8.2], "O32": [1.43, 0.71, 8.94], "O33": [3.53, 7.39, 7.56], "O34": [8.65, 7.85, 4.42], "O35": [7.72, 5.64, 9.39], "O36": [7.93, 8.67, 1.99], "O37": [6.51, 11.14, 2.47], "O38": [5.58, 1.49, 0.9], "O39": [0.74, 7.62, 2.47], "O40": [2.56, 8.98, 0.89], "O41": [3.29, 1.97, 10.52], "O42": [5.93, 3.64, 10.89], "O43": [0.89, 6.28, 4.78], "O44": [9.54, 4.54, 2.72], "O46": [10.11, 9.86, 2.67], "O47": [5.34, 10.12, 5.77], "O49": [1.67, 9.58, 8.68], "O50": [9.9, 4.84, 7.85], "O51": [1.53, 6.0, 11.46], "O52": [7.54, 1.52, 10.41], "O53": [2.3, 4.49, 2.53], "O56": [1.19, 8.02, 6.55], "O57": [4.97, 6.74, 3.92], "O58": [8.08, 6.36, 0.74], "O59": [10.55, 7.47, 8.68], "O60": [10.48, 5.65, -0.53], "O61": [3.13, 4.52, 9.63], "O62": [9.95, 2.66, 9.63], "O67": [12.42, 3.87, 3.0], "Te69": [6.8, 8.91, 4.95], "Te71": [9.61, 7.99, 2.8], "Te73": [5.63, 1.81, 10.18], "Te74": [7.75, 4.71, 3.77], "Te77": [2.89, 9.07, 7.2], "Te78": [2.11, -0.69, 9.96], "Te79": [0.66, 4.87, 1.75], "Te80": [2.67, 6.3, 10.03], "Te81": [5.99, 9.98, 9.07], "Te82": [5.37, 0.34, 6.08], "Te83": [9.31, 8.13, 7.16], "Te84": [7.27, 1.23, 3.45], "Te85": [10.72, 11.06, 5.83], "Te86": [1.15, 6.09, 6.79], "Te88": [10.92, 2.88, 6.61], "Te89": [5.0, 5.93, 5.86], "Te90": [8.55, 4.89, 10.98], "Te91": [3.67, 7.46, 2.72], "Te92": [8.75, 1.52, 8.9], "Te95": [2.97, 2.47, 3.23], "Te96": [0.62, 8.09, 4.32], "Te97": [7.58, 4.87, 7.65], "Te98": [5.13, 4.2, 1.26], "Te100": [2.05, 2.8, 9.41], "Te101": [4.92, 11.47, 1.58], "Hf102": [6.56, 7.72, 0.93]}}, {"charge": "0", "unpaired_electrons": 0, "lowest_of_the_charges_tried_at_fermi_levels": "above 0.32 eV and below 2.78 eV", "formation_energy_in_r2scan_ev": -6.47, "bonds_of_the_added_Hf": "O at 1.93, O at 2.00, O at 2.04, O at 2.07, O at 2.08 Å", "unpaired_electrons_tried_in_either_method": [0], "starts": {"HSE06": 1, "r²SCAN": 11}, "largest_force_ev_per_angstrom": 0.043, "relaxed_positions_of_atoms_that_moved_over_0.15_angstrom": {"O3": [11.98, 6.08, 6.85], "O4": [8.98, 9.39, 8.52], "O5": [4.67, 3.15, 3.27], "O6": [6.0, 0.26, 7.81], "O7": [4.17, 9.82, 8.62], "O8": [0.58, 1.33, 1.99], "O10": [11.05, 11.85, 1.12], "O12": [6.24, 7.43, 5.92], "O14": [5.7, 11.17, 10.37], "O15": [1.32, 6.24, 8.87], "O16": [11.19, 7.81, 3.9], "O18": [5.37, 6.04, 0.78], "O19": [6.85, 4.15, 2.22], "O20": [1.53, 0.71, 4.35], "O21": [7.31, 0.42, 5.17], "O22": [7.98, 9.41, 6.21], "O23": [4.03, 0.51, 3.13], "O25": [3.31, 8.28, 4.26], "O26": [6.29, 4.59, 5.26], "O27": [-0.11, 3.26, 7.55], "O28": [5.26, 8.48, 2.09], "O29": [6.25, 8.55, -0.9], "O30": [5.64, 5.4, 7.6], "O31": [7.27, 3.08, 8.17], "O32": [1.44, 0.71, 8.94], "O33": [3.57, 7.37, 7.56], "O34": [8.53, 7.82, 4.14], "O35": [7.66, 5.55, 9.45], "O36": [8.04, 8.8, 1.66], "O37": [6.53, 11.11, 2.65], "O39": [0.84, 7.69, 2.51], "O40": [2.61, 9.08, 0.87], "O41": [3.22, 1.88, 10.6], "O42": [5.88, 3.5, 10.99], "O46": [10.16, 9.86, 2.6], "O47": [5.4, 10.16, 5.78], "O49": [1.68, 9.57, 8.72], "O51": [1.65, 6.01, 11.53], "O52": [7.49, 1.48, 10.42], "O53": [2.36, 4.44, 2.6], "O56": [1.18, 7.98, 6.76], "O57": [5.15, 6.31, 3.69], "O58": [8.15, 6.31, 0.78], "O59": [10.58, 7.45, 8.63], "O60": [10.48, 5.62, -0.56], "O61": [3.22, 4.41, 9.81], "O62": [9.79, 2.73, 9.62], "O64": [10.79, 11.51, 7.63], "O67": [12.42, 3.92, 3.02], "Te69": [6.8, 8.95, 4.85], "Te71": [9.62, 7.98, 2.61], "Te72": [0.81, 9.13, 1.1], "Te73": [5.55, 1.66, 10.25], "Te74": [7.76, 4.75, 3.8], "Te77": [2.85, 9.02, 7.2], "Te78": [2.12, -0.69, 9.98], "Te79": [0.74, 4.9, 1.8], "Te80": [2.76, 6.22, 10.06], "Te81": [5.99, 9.94, 8.98], "Te82": [5.38, 0.37, 6.08], "Te83": [9.38, 8.12, 7.12], "Te84": [7.31, 1.27, 3.49], "Te86": [1.23, 6.08, 6.78], "Te89": [5.02, 5.92, 5.73], "Te90": [8.59, 4.83, 11.01], "Te91": [3.83, 7.39, 2.76], "Te92": [8.64, 1.54, 8.88], "Te94": [11.28, 5.69, 8.72], "Te95": [2.99, 2.4, 3.25], "Te96": [0.45, 8.14, 4.35], "Te98": [5.16, 4.23, 1.28], "Te100": [2.04, 2.77, 9.48], "Te101": [4.95, 11.31, 1.71], "Hf102": [6.64, 7.69, 0.78]}}, {"charge": "−1", "unpaired_electrons": 1, "carriers": "some trapped elsewhere in the film", "lowest_of_the_charges_tried_at_fermi_levels": "above 2.78 eV", "formation_energy_in_r2scan_ev": -4.24, "correction_included_in_hse06_ev": -0.01, "bonds_of_the_added_Hf": "O at 1.92, O at 2.00, O at 2.05, O at 2.06, O at 2.09 Å", "atoms_with_most_spin": [{"atom": "Te101", "spin": 0.65, "from_the_added_atom_angstrom": 4.2, "bonds": "O at 1.89, O at 1.91 Å"}, {"atom": "O23", "spin": 0.1, "from_the_added_atom_angstrom": 6.0, "bonds": "Te at 1.91, Te at 2.16 Å"}], "other_minima": [{"uncorrected_energy_over_this_in_hse06_ev": 0.07, "unpaired_electrons": 1}], "unpaired_electrons_tried_in_either_method": [1], "starts": {"HSE06": 2, "r²SCAN": 9}, "largest_force_ev_per_angstrom": 0.032, "relaxed_positions_of_atoms_that_moved_over_0.15_angstrom": {"O1": [0.61, 10.79, 10.99], "O2": [10.07, 9.46, 11.13], "O3": [12.02, 6.12, 6.86], "O4": [9.01, 9.39, 8.57], "O5": [4.67, 3.44, 3.31], "O6": [6.15, 0.24, 7.84], "O7": [4.23, 9.97, 8.71], "O8": [0.57, 1.32, 2.0], "O9": [8.8, 0.59, 2.77], "O10": [11.01, 11.81, 1.17], "O12": [6.25, 7.49, 6.05], "O14": [5.84, 11.29, 10.47], "O15": [1.3, 6.43, 8.93], "O16": [11.23, 7.8, 3.96], "O18": [5.36, 6.02, 0.91], "O19": [6.92, 4.06, 2.06], "O22": [7.97, 9.48, 6.31], "O23": [4.32, 0.77, 3.65], "O24": [3.36, 0.25, 6.56], "O25": [3.17, 8.29, 4.17], "O26": [6.35, 4.64, 5.25], "O27": [-0.02, 3.28, 7.42], "O28": [5.13, 8.5, 2.07], "O29": [6.24, 8.61, -0.8], "O30": [5.75, 5.39, 7.6], "O31": [7.5, 3.13, 8.07], "O32": [1.45, 0.72, 8.98], "O33": [3.64, 7.44, 7.73], "O34": [8.61, 7.86, 4.36], "O35": [7.81, 5.67, 9.32], "O36": [7.96, 8.67, 1.89], "O37": [6.37, 11.01, 2.63], "O38": [5.72, 1.81, 0.93], "O39": [0.78, 7.65, 2.5], "O40": [2.6, 8.96, 0.86], "O41": [3.25, 1.96, 10.54], "O42": [5.98, 3.79, 10.65], "O45": [0.83, 10.28, 2.63], "O46": [10.15, 9.8, 2.62], "O47": [5.39, 10.25, 5.76], "O49": [1.75, 9.61, 8.8], "O51": [1.59, 5.93, 11.55], "O52": [7.65, 1.62, 10.4], "O53": [2.28, 4.41, 2.63], "O57": [5.23, 6.49, 3.8], "O58": [8.16, 6.33, 0.68], "O59": [10.61, 7.45, 8.64], "O60": [10.52, 5.61, -0.58], "O61": [3.17, 4.5, 9.68], "O62": [10.03, 2.65, 9.55], "O63": [8.14, 3.0, 4.24], "O66": [2.83, 2.77, 5.16], "O67": [12.36, 3.85, 3.02], "Te69": [6.82, 8.98, 4.94], "Te71": [9.6, 7.93, 2.76], "Te73": [5.7, 1.75, 10.27], "Te74": [7.73, 4.71, 3.66], "Te77": [2.93, 9.08, 7.31], "Te79": [0.67, 4.85, 1.81], "Te80": [2.73, 6.27, 10.12], "Te81": [6.06, 10.03, 9.1], "Te82": [5.45, 0.46, 6.15], "Te83": [9.36, 8.14, 7.14], "Te84": [7.13, 1.15, 3.3], "Te86": [1.28, 6.14, 6.84], "Te89": [5.08, 5.94, 5.8], "Te90": [8.58, 4.86, 10.9], "Te91": [3.82, 7.29, 2.78], "Te92": [8.79, 1.53, 8.86], "Te94": [11.32, 5.7, 8.74], "Te95": [3.1, 2.51, 3.26], "Te96": [0.51, 8.13, 4.35], "Te97": [7.61, 4.91, 7.58], "Te98": [5.25, 4.07, 1.07], "Te100": [2.04, 2.8, 9.44], "Te101": [4.49, 10.89, 2.5], "Hf102": [6.6, 7.66, 0.83]}}]}